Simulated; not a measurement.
{"formula": "Zn2Mo3O8", "space_group": "P6_3mc", "property": "core-level binding energy in X-ray photoemission", "of": {"line": "Mo 3d5/2"}, "method": {"name": "HSE06 without the valence electrons' spin–orbit coupling, with a core electron taken out of one atom in a supercell of 78 atoms, and the valence electrons relaxed (ΔSCF)", "program": "dft", "known_error": "In our tests without moments, this calculation in HSE06 put 15 measured lines of elements past Ti too low by 0.4 to 2.8 eV, so only differences between one element's crystals should be set against measurements."}, "notes": ["The hole leaves the supercell charged. The DFT code adds 0.35 eV for its periodic images, with the electrons' permittivity of 4.5 to 7.1 that it gives in r²SCAN.", "Counted from the valence band's top, an energy tells as much of that top as of the atom's charge, and a spectrum that is counted from the Fermi level would lie higher.", "The energies are the calculation's own, with no measured line to set their scale. In the supercell, the DFT code's search for a lower state of the electrons was off. Satellites, vibrations and surfaces are left out.", "The remaining notes are on the crystal's structure and ground state.", "In our tests on oxides, the gap in r²SCAN with a U missed measured ones by 0.5 eV on average, and was about as often too wide as too narrow.", "A U works against bonds between atoms of Mo or W, and favours moments in their place: in our tests with r²SCAN, it removed the pairs of MoO₂'s measured structure, and took the real La₂Mo₂O₇ from 9 to 67 meV per atom above the hull. This crystal has such bonds, so its energy above the hull is probably too high."], "values": {"binding_energy_from_the_valence_band_top_eV": 227.87, "counted_from": "the valence band's top"}, "structure": {"cell": {"a": 5.773, "c": 9.91}, "sites": [["Zn", "2b", "1/3", "2/3", 0], ["Zn", "2b", "1/3", "2/3", 0.4318], ["Mo", "6c", 0.1454, 0.8546, 0.6982], ["O", "2a", 0, 0, 0.0554], ["O", "2b", "1/3", "2/3", 0.8039], ["O", "6c", 0.1669, 0.8331, 0.3146], ["O", "6c", 0.4882, 0.5118, 0.5831]], "relaxed_in": "r²SCAN+U (U = 2.7 eV on Mo)", "starting_structure": "a measured one from the Crystallography Open Database"}, "ground_state": {"method": "r²SCAN+U", "program": "dft", "energy_above_hull_meV_per_atom": 94, "magnetic_order": "none"}, "notes_on_the_results": {"notes": ["The same calculation in plain r²SCAN gives 229.63 eV. Part of that difference is the core's own, and alike in all of the element's crystals."]}, "run_times": {"this_property": ["HSE06 single point (26 atoms, 24 k-points): 42 s on 16 vCPUs (AMD EPYC).", "r²SCAN DFPT permittivity and Born charges with their ground state (26 atoms, 75 k-points, 144-point k-mesh for the field's response in a reduced basis): 2.0 min on 16 vCPUs (AMD EPYC).", "pydefect, image-charge correction: 2 s on 4 vCPUs (Intel Xeon).", "HSE06 ΔSCF core-level binding energy from a ground state and a spin-polarised core-hole run (78 atoms, 2×2×2 k-mesh): 46 min on 32 vCPUs (Intel Xeon).", "r²SCAN+U single point (26 atoms, 24 k-points): 9 s on 4 vCPUs (AMD EPYC).", "r²SCAN single point (26 atoms, 24 k-points): 7 s on 4 vCPUs (AMD EPYC).", "r²SCAN ΔSCF core-level binding energy from a ground state and a spin-polarised core-hole run (78 atoms, 2×2×2 k-mesh): 58 s on 16 vCPUs (AMD EPYC).", "Together these used 25 vCPU-hours."]}}